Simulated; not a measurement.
{"formula": "Pb2Se5", "space_group": "P1", "property": "dielectric response", "method": {"name": "r²SCAN perturbation theory for the field, and r²SCAN+rVV10 finite displacements for the vibrations, at 0 K", "program": "dft", "known_error": "In our tests of r²SCAN on salts of Pb or Bi, without spin–orbit coupling, the static permittivity was typically 17% from the measured one and up to 68% (12 crystals), and the electronic permittivity was typically 26% too low where it was over 10 (6 crystals)."}, "notes": ["r²SCAN can greatly overstate the polar distortion of a salt of Pb or Bi, and the frequencies and the static permittivity may then be well off.", "The indices and the reflectance, at normal incidence, hold well below the gap and above the vibrations, and the polarisability is by Clausius and Mossotti's relation. A single permittivity is a mean over directions, and the single index and the reflectance follow from the mean electronic permittivity. The principal indices are listed lowest first, and the birefringence is their spread.", "Tensors have x along a and y in the plane of a and b, and a Born tensor is that of the atom at its site's listed position, with a row for each direction of the field. An element's sites are numbered in the structure's order.", "The listed frequencies are harmonic, at Γ and transverse, with each degenerate set given once. Stability away from Γ wasn't calculated.", "The static permittivity is for a cell that keeps its shape, so it leaves out any part from a piezoelectric strain.", "The remaining notes are on the crystal's structure and ground state.", "The ground state's two gaps alone don't show whether spin–orbit coupling has inverted the bands.", "Without spin–orbit coupling, the gap in r²SCAN+rVV10 of a compound of Pb, Bi or Po can be far wider than the real one, as it is in PbTe and Bi₂Te₃."], "caution": "Some of these results are doubtful; see the notes after them.", "structure": {"cell": {"a": 5.412, "b": 6.06, "c": 6.213, "alpha": 95.35, "beta": 94.67, "gamma": 106.42}, "sites": [["Pb", "1a", 0, 0, 0], ["Pb", "1a", 0.2205, 0.483, 0.4666], ["Se", "1a", -0.0156, -0.0627, 0.4948], ["Se", "1a", 0.1411, 0.5626, 0.99], ["Se", "1a", 0.5566, 0.5569, 0.8929], ["Se", "1a", 0.5732, 0.246, 0.2475], ["Se", "1a", 0.5778, 1.0054, 0.5402]], "relaxed_in": "r²SCAN+rVV10", "starting_structure": "a calculated one from the Alexandria database"}, "values": {"static_permittivity": 52.4, "electronic_permittivity": 14.3, "ionic_permittivity": 38.1, "refractive_index": 3.78, "principal_refractive_indices": [3.36, 3.755, 4.193], "birefringence": 0.833, "reflectance_below_the_gap": 0.339, "electronic_polarisability_Å3_per_formula_unit": 37.7, "static_permittivity_tensor": [[46.7, -3.2, 8.7], [-3.2, 43.7, -3.7], [8.7, -3.7, 66.9]], "electronic_permittivity_tensor": [[16.5, -1.1, 1.2], [-1.1, 13.3, -1.9], [1.2, -1.9, 13.2]], "born_charges_e": [{"site": "Pb1", "mean": 4.42, "tensor": [[3.66, 0.11, 0.24], [-0.03, 4.77, 0.21], [0.4, 0.26, 4.83]]}, {"site": "Pb2", "mean": 4.24, "tensor": [[3.44, -0.26, 0.24], [-0.59, 4.35, 0.11], [0.44, -0.27, 4.94]]}, {"site": "Se1", "mean": -2.51, "tensor": [[-1.69, 0.02, 0.59], [0.52, -2.03, 0.46], [-0.08, 0.59, -3.81]]}, {"site": "Se2", "mean": -2.1, "tensor": [[-1.04, 0.92, 0.18], [0.8, -2.78, 0.41], [-0.32, 0.23, -2.47]]}, {"site": "Se3", "mean": -2.31, "tensor": [[-1.27, -0.41, -1.25], [-0.22, -2.7, 1.05], [-0.96, 0.88, -2.96]]}, {"site": "Se4", "mean": -1.13, "tensor": [[-3.82, -0.33, 0.29], [-0.06, 0.12, -2.84], [0.38, -2.35, 0.32]]}, {"site": "Se5", "mean": -0.61, "tensor": [[0.73, -0.05, -0.29], [-0.41, -1.73, 0.59], [0.15, 0.65, -0.84]]}], "infrared_active_frequencies_cm-1": [32, 40, 46, 48, 54, 62, 65, 71, 80, 85, 94, 110, 116, 128, 143, 204, 235, 250], "permittivity_that_each_adds": [1.45, 3.47, 9.22, 6.95, 3.22, 3.87, 2.94, 0.24, 0.72, 2.95, 1.75, 0.18, 0.34, 0.23, 0.35, 0.13, 0.07, 0.01], "other_optical_frequencies_cm-1": [], "highest_polar_longitudinal_frequency_cm-1": 250}, "ground_state": {"method": "r²SCAN+rVV10", "program": "dft", "energy_above_hull_meV_per_atom": 88, "magnetic_order": "none"}, "notes_on_the_results": {"notes": ["The least direct gap is only 0.57 eV in r²SCAN+rVV10, whose gaps are usually too narrow, and spin–orbit coupling is left out, so the electronic permittivity and the figures that follow from it may be far off.", "Of the 38.1 that the ions add to the mean permittivity, 9.22 comes from the vibration at 46 cm⁻¹ (kinetic energy 54% Se and 46% Pb), 6.95 from that at 48 cm⁻¹ (72% Se and 28% Pb) and 3.87 from that at 62 cm⁻¹ (80% Se and 20% Pb). The lowest vibration that adds 0.1 or more is at 32 cm⁻¹ (82% Pb and 18% Se), and adds 1.45. The polar vibrations' mean frequency, weighted by what each adds and taken over inverse squares, is 51 cm⁻¹.", "The lowest optical vibration's kinetic energy is 82% Pb and 18% Se, and the highest one's 100% Se.", "Spin–orbit coupling may invert the bands, and these values, which leave it out, could then be far off.", "The remaining notes are on the crystal's structure and ground state.", "The crystal's relaxation moved far from the starting structure."]}, "run_times": {"this_property": ["r²SCAN+rVV10 finite-difference Γ-point phonons with their ground state, 2 runs (7 atoms): 4.2 min (210 k-points) and 17 min (840 k-points) on 16 vCPUs (AMD EPYC).", "r²SCAN DFPT permittivity and Born charges with their ground state (7 atoms, 210 k-points, 441-point k-mesh for the density and further k-points of its own for the field's response): 3.1 min on 16 vCPUs (AMD EPYC).", "Together these used 6.4 vCPU-hours."]}}